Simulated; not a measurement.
{"formula": "AgMnF4·4H2O", "space_group": "P2_1/m", "property": "effective masses", "method": {"name": "r²SCAN+U+rVV10 without spin–orbit coupling or phonons, as the bare bands' conductivity masses, averaged over each edge's carriers at 300 K", "program": "The DFT code and BoltzTraP2 26.3.1"}, "notes": ["A carrier's mass is the harmonic mean over directions.", "The distance to the next band is the least at one k-point, among the states within 0.1 eV of the edge.", "A density-of-states mass is that of one band with both spins which would hold as many carriers.", "The moments are held in their order, which a real crystal may have lost at 300 K. Another order, even of nearly the same energy, can halve or double a heavy mass.", "Values are capped at 50 mₑ. A heavier mass is only rough, and the interpolation's noise can make it far too light.", "These masses can depend strongly on the U, and with the same U two codes differed by a quarter in one of our tests. Real carriers in such a crystal may hop as small polarons, which are left out.", "Coordinates of k are in the reciprocal axes of the conventional cell.", "The remaining notes are on the crystal's structure and ground state.", "In our tests on oxides, the gap in r²SCAN with a U missed measured ones by 0.5 eV on average, and was about as often too wide as too narrow.", "r²SCAN+U+rVV10 can choose the wrong magnetic order, or give one to a crystal that really has none."], "caution": "Some of these results are doubtful; see the notes after them.", "structure": {"cell": {"a": 6.555, "b": 7.114, "c": 7.459, "beta": 104.31}, "sites": [["Ag", "2e", 0.0441, 0.25, 0.0642], ["Mn", "2e", 0.2753, 0.25, 0.5427], ["O", "2e", 0.0456, 0.25, 0.6577], ["O", "2e", 0.5239, 0.25, 0.4492], ["O", "4f", 0.2373, 0.5184, 0.003], ["H", "4f", 0.0436, 0.6321, 0.3624], ["H", "4f", 0.2984, 0.4976, 0.8977], ["H", "4f", 0.3538, 0.5437, 0.11], ["H", "4f", 0.4532, 0.635, 0.6204], ["F", "4f", 0.1491, 0.0522, 0.3687], ["F", "4f", 0.4113, 0.0456, 0.72]], "relaxed_in": "r²SCAN+U+rVV10 (U = 1.7 eV on Mn)", "starting_structure": "a calculated one from the Materials Project"}, "values": {"electron_mass_mₑ": 4.8, "electron_masses_by_direction_mₑ": {"along b": 2.6, "at 2° from a": 5.8, "at 2° from the normal to the ab plane": 15}, "electron_density_of_states_mass_mₑ": 2.8, "effective_density_of_conduction_states_at_300_K_per_cm3": 1.2e+20, "conduction_bottom_at": "Γ", "distance_to_the_next_conduction_band_of_its_spin_eV": 0.22, "distance_to_the_conduction_bottom_of_the_other_spin_eV": 2.28, "hole_mass_mₑ": 4.5, "hole_masses_by_direction_mₑ": {"along b": 1.5, "along a": "over 50", "normal to the ab plane": "over 50"}, "hole_density_of_states_mass_mₑ": 9.7, "effective_density_of_valence_states_at_300_K_per_cm3": 7.5e+20, "valence_top_at": "zone-boundary point k = (0, 0, 0.5)", "distance_to_the_next_valence_band_of_its_spin_eV": 0.34, "distance_to_the_valence_top_of_the_other_spin_eV": 0.01}, "ground_state": {"method": "r²SCAN+U+rVV10", "program": "dft", "energy_above_hull_meV_per_atom": 7, "magnetic_order": "ferromagnetic", "kind_of_order_is_decided_in_this_method": false}, "notes_on_the_results": {"notes": ["The valence band comes within 0.02 eV of its top at Γ too.", "Holes, whose edge lies at the zone-boundary point k = (0, 0, 0.5): 1.54 mₑ along b, 88 along a and 2900 normal to the ab plane, with a harmonic mean of 4.54. Their band comes within 0.02 eV of that edge at Γ, where the gap counts as direct. Their density-of-states mass, that of one band with both spins which would hold as many carriers as all their valleys do, is 9.65 mₑ. At the edge's own wavevector, the next band of its spin lies 0.47 eV lower. Among the states within 0.1 eV of the edge, that vertical distance falls to about 0.34 eV. The other spin's edge lies about 0.01 eV lower.", "The gap of these bands, 0.16 eV, is well under HSE06's, 1.79, but HSE06 can overstate the gaps of such compounds, so either may be the nearer.", "The real crystal may be a metal, without these band edges.", "The remaining notes are on the crystal's structure and ground state.", "The magnetic order is undecided, since the lowest states are too close to rank with confidence."], "on_the_method": {"known_error": "We have no test on magnets or on bands as narrow as its electrons' and holes', whose masses depend strongly on the functional and the U, and whose real carriers often hop as small polarons."}}, "run_times": {"this_property": ["r²SCAN+U+rVV10 single point with band energies, 6 runs (36 atoms, 120 k-points, spin-polarised): from 21 s (bands at 53 k-points) to 74 s (bands at 320 k-points) on 16 vCPUs, summing to 5.2 min.", "BoltzTraP2, band interpolation and Boltzmann transport (36 atoms, 6 bands, 567 irreducible k-points): 5 s on 4 vCPUs (Intel Xeon).", "Together these used 83 vCPU-minutes."]}}